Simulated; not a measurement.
{"formula": "HgBiSb", "space_group": "I4mm", "property": "orbital make-up of the electronic states", "method": {"name": "r²SCAN+rVV10, with Löwdin's projections of the states", "program": "our DFT code", "known_error": "In our tests on 61 crystals, our DFT code and VASP agreed within 0.05 eV on a centre and 1 point on a share nine times in ten, but another choice of orbitals often changes a share by 10 to 60% of itself, and typically moves a centre by 0.1 eV, or by 0.3 for an early metal's d and 0.7 for a metal's p."}, "notes": ["Our DFT code projects the states on free atoms' orbitals, made orthogonal by Löwdin's method, and our own script averages over energy, so counts and shares are approximate.", "A shell's centre is the mean energy of the middle 80% of its filled states, over all its element's atoms, and its marks are the means around their 10% and 90% points. Its count includes its share of the bonds, so a formally empty shell has one too.", "Energies are from the Fermi level, and states are counted down to −17 eV. A shell may have gaps between its marks, so its centre is a mean and needn't be a level. Weight in a distant band can pull a mark far out, and the centre too.", "Densities of states are of both spins, and are converged to about 5%, except beside narrow peaks and in dips. Those at the Fermi level are averaged over about 0.1 eV, so beside a steep edge they take in its tail.", "The rest of the states lies in shells that aren't named, such as most elements' outer s, or in no orbital, as between the atoms. Most metals' empty p shells aren't projected on, so their neighbours' counts and shares take in part of that weight.", "These states are calculated without spin–orbit coupling, which would split Bi 6p, Hg 5d and Sb 5p."], "values": {"filled_shells": {"Hg 5d": {"electrons_per_atom": 10.0, "centre_eV": -6.96, "lower_mark_eV": -7.5, "upper_mark_eV": -6.5}, "Bi 6s": {"electrons_per_atom": 1.9, "centre_eV": -10.99, "lower_mark_eV": -13.0, "upper_mark_eV": -5.8}, "Bi 6p": {"electrons_per_atom": 3.1, "centre_eV": -2.97, "lower_mark_eV": -8.0, "upper_mark_eV": -0.7}, "Sb 5s": {"electrons_per_atom": 1.8, "centre_eV": -9.05, "lower_mark_eV": -11.3, "upper_mark_eV": -4.1}, "Sb 5p": {"electrons_per_atom": 3.3, "centre_eV": -2.88, "lower_mark_eV": -7.6, "upper_mark_eV": -0.7}}, "states_at_the_fermi_level_per_eV_per_atom": 0.36, "mean_states_per_eV_per_atom_in_ranges_from_the_fermi_level": {"−1.5 to 0 eV": 0.45, "−0.3 to 0 eV": 0.37, "0 to 0.3 eV": 0.4, "0 to 1.5 eV": 0.44}, "shares_at_the_fermi_level_percent": {"Sb 5p": 43, "Bi 6p": 35, "Sb 5s": 4, "Bi 6s": 3, "the rest": 15}, "states_at_the_fermi_level_per_eV_per_atom_of_its_element": {"Hg 5d": 0.005, "Bi 6s": 0.037, "Bi 6p": 0.37, "Sb 5s": 0.042, "Sb 5p": 0.46}}, "structure": {"cell": {"a": 3.163, "c": 18.144}, "sites": [["Hg", "2a", 0, 0, 0], ["Bi", "2a", 0, 0, 0.1766], ["Sb", "2a", 0, 0, 0.3424]], "relaxed_in": "r²SCAN+rVV10", "starting_structure": "a calculated one from the Alexandria database"}, "ground_state": {"method": "r²SCAN+rVV10", "program": "our DFT code", "energy_above_hull_meV_per_atom": 101, "magnetic_order": "none"}, "notes_on_the_results": {"notes": ["Within 1.5 eV of the Fermi level the density of states, per eV and atom and averaged over about 0.1 eV, is highest (0.58) at −1.00 eV. Within 1.5 eV of the Fermi level it is lowest (0.35) at −0.40 eV."]}, "run_times": {"this_property": ["Our DFT code, r²SCAN+rVV10 single point with density of states (3 atoms, 11×11×11 k-mesh, 21×21×21 k-mesh for the density of states): 20 s on 16 vCPUs (AMD EPYC)."]}}